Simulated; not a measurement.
{"formula": "InSbO4", "space_group": "P2_1/c", "property": "lattice thermal conductivity", "of": {"temperature_K": 600}, "method": {"name": "the phonons' Boltzmann equation with three-phonon, four-phonon and isotope scattering, and wave-like tunnelling between branches, on forces from r²SCAN", "program": "The DFT code, phono3py 4.13 and FourPhonon 1.3, with our own scripts for the force constants", "known_error": "In our test of r²SCAN near 300 K on 44 crystals that are bonded in three dimensions, it lay typically 13% above single crystals' measured values and 50% above polycrystals', and one in ten was off by a factor of 2."}, "notes": ["The crystal is taken as perfectly ordered, and any mixing of its elements on one kind of site, as in a solid solution, would usually lower the conductivity, and greatly if their masses differ widely.", "The conductivity is a mean over directions, for the perfect lattice as it is at 0 K, whether or not that survives to this temperature.", "The force constants were fitted to the forces in 118 randomly displaced supercells, with Born charges found by perturbation theory with r²SCAN.", "The strongest bonds set the cubic forces' share, which says little of a loosely held atom.", "The carriers' medians are weighted by the heat that each mode carries, and that of the free path needn't be the product of the other two. These medians follow whichever modes still carry the heat, so more scattering can raise them.", "Branches are counted from the lowest at each wavevector.", "The phonons' mesh has 729 wavevectors, and a listed mode's share of the heat is that of all its equivalent wavevectors together. The modes nearest Γ also stand for the longer waves that the mesh misses, so their shares, and those of the lowest frequencies, depend on the mesh.", "Tunnelling between branches is in the conductivity, and is left out of the shares of the heat and of the medians.", "An element's sites are numbered in the order in which the structure lists them.", "Wavevectors q are in the reciprocal axes of the conventional cell.", "The values leave out spin–orbit coupling.", "The remaining notes are on the crystal's structure and ground state.", "The gap of an oxide of Zn, Cd, In or tetravalent Sn in r²SCAN is often half the real one."], "values": {"conductivity_W_per_m_K": 9.6, "conductivity_by_axis_W_per_m_K": {"a": 9.2, "b": 8.7, "c": 10}, "principal_conductivities_W_per_m_K": [8.6, 8.7, 12], "isotopically_pure_conductivity_W_per_m_K": 9.6, "conductivity_in_100_nm_grains_W_per_m_K": 6.8, "conductivity_by_axis_within_one_100_nm_grain_W_per_m_K": {"a": 6.3, "b": 6.1, "c": 7.0}, "frequency_below_which_heat_is_carried_in_100_nm_grains_cm-1": {"50%": 108, "90%": 248}, "percent_of_heat_by_the_lowest_three_branches_in_100_nm_grains": 55, "lattice_thermal_diffusivity_mm2_per_s": 3.1, "isochoric_heat_capacity_MJ_per_m3_K": 3.11, "heat_carriers": {"median_free_path_nm": 26, "median_speed_km_per_s": 3.4, "median_lifetime_ps": 7.6, "percent_of_heat_capacity_that_carries_half_the_heat": 1.3}, "frequency_below_which_heat_is_carried_cm-1": {"50%": 81, "90%": 207}, "percent_of_heat_by_frequency_cm-1": {"0 to 50": 26, "50 to 100": 36, "100 to 150": 17, "150 to 200": 10, "200 to 250": 4, "250 to 300": 3, "over 300": 4}, "percent_of_heat_by_branch": {"1": 29, "2": 19, "3": 20, "4": 3, "5": 5, "6": 5, "7 to 36": 20}, "modes_that_carry_the_most_heat": [{"branch": 3, "at": "q = (0, 0, 1/9)", "equivalent_wavevectors": 2, "frequency_cm-1": 51, "speed_km_per_s": 7.3, "lifetime_ps": 35, "percent_of_heat": 2.7}, {"branch": 3, "at": "q = (1/9, 0, 0)", "equivalent_wavevectors": 2, "frequency_cm-1": 49, "speed_km_per_s": 7.3, "lifetime_ps": 30, "percent_of_heat": 2.2}, {"branch": 1, "at": "q = (0, 1/9, 1/9)", "equivalent_wavevectors": 4, "frequency_cm-1": 32, "speed_km_per_s": 3.5, "lifetime_ps": 49, "percent_of_heat": 1.6}, {"branch": 1, "at": "q = (1/9, 1/9, 0)", "equivalent_wavevectors": 4, "frequency_cm-1": 32, "speed_km_per_s": 3.7, "lifetime_ps": 45, "percent_of_heat": 1.6}, {"branch": 1, "at": "q = (0, 1/9, 0)", "equivalent_wavevectors": 2, "frequency_cm-1": 28, "speed_km_per_s": 3.5, "lifetime_ps": 74, "percent_of_heat": 1.6}, {"branch": 1, "at": "q = (1/9, 0, 0)", "equivalent_wavevectors": 2, "frequency_cm-1": 23, "speed_km_per_s": 3.3, "lifetime_ps": 100, "percent_of_heat": 1.6}, {"branch": 3, "at": "q = (0, 1/9, 0)", "equivalent_wavevectors": 2, "frequency_cm-1": 45, "speed_km_per_s": 5.8, "lifetime_ps": 24, "percent_of_heat": 1.4}, {"branch": 1, "at": "q = (0, 0, 1/9)", "equivalent_wavevectors": 2, "frequency_cm-1": 25, "speed_km_per_s": 3.4, "lifetime_ps": 83, "percent_of_heat": 1.4}], "heat_capacity_weighted_anharmonic_linewidth_percent_of_frequency": 2.2, "cubic_forces_at_classical_thermal_displacements_percent_of_harmonic": 19, "four_phonon_percent_of_heat_carrying_phonons_scattering": 9, "tunnelling_percent_of_conductivity": 5}, "structure": {"cell": {"a": 5.754, "b": 4.802, "c": 5.691, "beta": 111.22}, "sites": [["In", "2a", 0, 0, 0], ["Sb", "2d", 0.5, 0, 0.5], ["O", "4e", 0.1712, 0.1714, 0.3686], ["O", "4e", 0.3631, 0.7141, 0.6737]], "relaxed_in": "r²SCAN", "starting_structure": "a calculated one from the Alexandria database"}, "ground_state": {"method": "r²SCAN", "program": "dft", "energy_above_hull_meV_per_atom": 0, "magnetic_order": "none"}, "notes_on_the_results": {"notes": ["The direction of the lowest principal value lies 26° from a.", "The conductivity would be 9% higher without four-phonon scattering, and 1% higher in the relaxation-time approximation.", "Our own correction for the longest sound waves, which phono3py's mesh samples poorly, gives 11% of the conductivity.", "The grains' walls are taken to scatter every phonon. The conductivity in grains includes 0.44 W/(m K) of tunnelling, which was calculated again with the walls' scattering added to the modes' widths. The values by axis within one grain include tunnelling.", "Tunnelling isn't calculated again for the mean values without four-phonon scattering and with one isotope of each element, but is held at 0.44 W/(m K).", "By the fitted force constants, the lowest optical mode at Γ is 107 cm⁻¹, with 100% of its kinetic energy on O (68% on O2 and 32% on O1); and the lowest mode of the waves that double the cell, at q = (1/2, 1/2, 1/2), is 72 cm⁻¹, with 68% of its kinetic energy on In and 23% on Sb. A mode can be low because its atoms are heavy, so these shares needn't show which atom is held most loosely.", "A separate calculation of its harmonic spectrum, by frozen waves, found no imaginary mode at its own wavevectors."]}, "run_times": {"this_property": ["Drawing of randomly displaced supercells: 2 s on 4 vCPUs (Intel Xeon).", "r²SCAN single point, 94 runs: from 6 s (48 atoms, 12 k-points) to 17 s (60 atoms, 12 k-points) on 16 vCPUs (AMD EPYC), summing to 16 min.", "r²SCAN single point, 28 runs: from 15 s (36 atoms, 12 k-points) to 32 s (36 atoms, 18 k-points) on 4 vCPUs (AMD EPYC), summing to 11 min.", "r²SCAN DFPT permittivity and Born charges with their ground state (12 atoms, 96 k-points, further k-points of its own for the field's response): 72 s on 16 vCPUs (AMD EPYC).", "phono3py and FourPhonon, phonon Boltzmann transport with three-phonon scattering and randomly sampled four-phonon processes, after a fit of force constants to given forces (12 atoms, 729 three-phonon q-points): 8.2 min on 16 vCPUs (AMD EPYC).", "Together these used 7.5 vCPU-hours."]}}